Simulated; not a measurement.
{"formula": "Ag2Pd2RhO6", "space_group": "C2/m", "property": "band gap", "method": {"name": "HSE06, without phonons or spin–orbit coupling", "program": "dft", "known_error": "In our tests HSE06 left no gap in two magnets that are measured to have one of about 1 eV or more."}, "notes": ["The calculation keeps the crystal's symmetry, so it could miss a gap that needs orbitals or charges to order, or atoms to pair.", "Spin–orbit coupling, which is left out, can open a gap in a partly filled 4d or 5d shell.", "The remaining notes are on the crystal's structure and ground state.", "Without a U, r²SCAN can turn an insulating oxide or halide with moments into a metal.", "r²SCAN can give a metal moments that are too large, or that the real one lacks, and can choose the wrong order."], "caution": "The crystal's structure or ground state is in some doubt; see the notes after the results.", "structure": {"cell": {"a": 5.409, "b": 9.179, "c": 6.341, "beta": 102.64}, "sites": [["Ag", "4g", 0, 0.1657, 0], ["Pd", "4h", 0, 0.3368, 0.5], ["Rh", "2c", 0, 0, 0.5], ["O", "4i", 0.369, 0, 0.6605], ["O", "8j", 0.1196, 0.1671, 0.3353]], "relaxed_in": "r²SCAN", "starting_structure": "a calculated one from the Alexandria database"}, "values": {"band_gap_eV": 0.0, "sizes_of_the_largest_moments_within_atomic_spheres_μB": {"Pd": 0.32}}, "ground_state": {"method": "r²SCAN", "program": "dft", "energy_above_hull_meV_per_atom": 97, "band_gap_eV": 0.0, "magnetic_order": "antiferromagnetic", "kind_of_order_is_decided_in_this_method": false}, "notes_on_the_results": {"notes": ["The remaining notes are on the crystal's structure and ground state.", "The magnetic order is undecided, since the lowest states are too close to rank with confidence."]}, "run_times": {"this_property": ["HSE06 single point with band energies, 2 runs (22 atoms, 48 k-points, bands at 9 k-points, spin-polarised): 2.0 to 2.4 min each on 16 vCPUs (AMD EPYC).", "PBEsol+U single point, 6 runs (22 atoms, 8 k-points, spin-polarised): 10 to 22 s each on 4 vCPUs (AMD EPYC), summing to 1.7 min.", "PBEsol+U search for the lowest filling of the orbitals (22 atoms, 8 k-points, spin-polarised, light settings): 4.0 min on 4 vCPUs (AMD EPYC).", "Together these used 94 vCPU-minutes."]}}